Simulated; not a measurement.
{"formula": "Mg3Rh2PdSn3", "space_group": "P-62m", "property": "Mössbauer parameters", "of": {"nucleus": "119Sn"}, "method": {"name": "r²SCAN", "program": "dft", "known_error": "In our tests its isomer shifts missed 27 measured ones by 0.12 mm/s on average, and its splittings were typically a quarter off, and too large for tin(II)."}, "notes": ["The parameters are for atoms at rest. Velocities are for the γ ray of 23.87 keV. The splitting has the sign of eQVzz, for the excited level's tabulated quadrupole moment Q of −132 mb (Stone, IAEA, INDC(NDS)-0833, 2021).", "The isomer shift is against CaSnO₃ or SnO₂, from the density at the nucleus by a straight line that is fitted to the measured shifts of 27 sites. How well it ranks similar crystals hasn't been tested.", "Spin–orbit coupling is left out, which can move the gradients at and beside Sn. In our tests it moved some heavy elements' by next to nothing, and Bi's in Bi₂Se₃ by over half."], "structure": {"cell": {"a": 7.477, "c": 3.32}, "sites": [["Mg", "3f", 0.2779, 0, 0], ["Rh", "2c", "1/3", "2/3", 0], ["Pd", "1b", 0, 0, 0.5], ["Sn", "3g", 0.6221, 0, 0.5]], "relaxed_in": "r²SCAN", "starting_structure": "a calculated one from the Alexandria database"}, "values": {"sites": {"Sn": {"isomer_shift_mm_per_s": 1.73, "quadrupole_splitting_mm_per_s": -0.84, "Vzz_1e21_V_per_m2": 9.92, "asymmetry": 0.41, "Vzz_axis": "along c"}}}, "ground_state": {"method": "r²SCAN", "program": "dft", "energy_above_hull_meV_per_atom": 67, "magnetic_order": "none"}, "notes_on_the_results": {"notes": ["By Löwdin's projections, Sn's valence shell holds 1.53 s and 3.20 p electrons, of which the p orbital along the axis of Vzz holds 0.94 electrons, and the two across it 1.13 each on average. These counts move charge from anions to cations, so they compare only between sites with like neighbours, and to about 0.03 electron. In our tests an imbalance of under 0.2 electron followed the gradient poorly. In a few test crystals an s electron was worth about +3.6 mm/s of shift, and a p electron −0.4."]}, "run_times": {"this_property": ["r²SCAN single point with electric field gradients (9 atoms, 3,025 k-points): 17 s on 16 vCPUs (AMD EPYC).", "r²SCAN single point with electric field gradients (9 atoms, 1,539 k-points): 34 s on 4 vCPUs (AMD EPYC).", "r²SCAN single point (9 atoms, 735 k-points): 31 s on 4 vCPUs (AMD EPYC).", "Together these used 8.9 vCPU-minutes."]}}